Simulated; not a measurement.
{"formula": "Zn4B6O13", "space_group": "I-43m", "property": "band gap", "method": {"name": "HSE06, without phonons or spin–orbit coupling, but for the values that name the coupling", "program": "dft"}, "values": {"band_gap_eV": 5.48, "gap_type": "indirect", "valence_top_at": "N", "conduction_bottom_at": "Γ", "least_direct_gap_eV": 5.66, "least_direct_gap_at": "Γ", "band_gap_with_spin_orbit_eV": 5.48}, "measured": ["Measured: band gap 5.71 eV (UV cutoff edge in transmission).", "Measured: band gap 5.82 eV (powder, absorption spectroscopy).", "Measured: band gap 5.8 eV."], "structure": {"cell": {"a": 7.463}, "sites": [["Zn", "8c", 0.1527, 0.1527, 0.1527], ["B", "12d", 0.25, 0.5, 0], ["O", "2a", 0, 0, 0], ["O", "24g", 0.14, 0.14, 0.4151]], "relaxed_in": "r²SCAN", "starting_structure": "a measured one from the Crystallography Open Database"}, "ground_state": {"method": "r²SCAN", "program": "dft", "energy_above_hull_meV_per_atom": 0, "band_gap_eV": 4.1, "magnetic_order": "none"}, "notes_on_the_results": {"notes": ["Spin–orbit coupling doesn't change the gap in r²SCAN on this structure, and so is taken not to change HSE06's."], "on_the_method": {"known_error": "In our tests on crystals other than halides to which it gave 4 to 6 eV, HSE06 missed 14 measured band gaps by 0.4 eV on average, nearly always too narrow, and 28 edges of absorption by as much, either way."}}, "run_times": {"this_property": ["HSE06 single point with band energies (23 atoms, 3×3×3 k-mesh, bands at 1 k-point): 22 s on 16 vCPUs (Intel Xeon).", "r²SCAN+SOC single point with band energies (23 atoms, 4×4×4 k-mesh, with a search for the band edges): 61 s on 16 vCPUs (AMD EPYC).", "Together these used 22 vCPU-minutes.", "Of these, the runs added for a study of the band edges with spin–orbit coupling used 16 vCPU-minutes."]}}